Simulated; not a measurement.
{"series": "Molecular crystals with Si bonded to Cl, N, and no metal", "what_changes": "the molecule", "about": "These values are gathered from the members' own records, and the series may have further members that aren't given here. A pair of members is compared in the methods that have both. The methods disagree on it if two put it in opposite orders, each by more than any stated margin, and it's otherwise too close to tell if one is within that margin. Signs are counted likewise. A percentage is null where the mean size is within the margin. Agreement between methods doesn't show that they're right.", "quantities": [{"quantity": "the static energy of sublimation, in kJ/mol", "methods_and_checks": ["Plane-wave PAW DFT in VASP 6.6.1, at 520 eV, without spin–orbit coupling. rev-vdW-DF2 relaxed the crystal, with its cell and in its starting symmetry unless a mode at Γ proved clearly unstable, and the free molecule. r²SCAN-D4, r²SCAN+rVV10 and, in all but the dearest crystals, PBE0-D4 are single points on those structures. The compound is taken to stay this crystal and to evaporate whole: melting, other crystal forms, the loss of a ligand and decomposition weren't calculated, so a value doesn't show that it can be sublimed. In a check against measurements, rev-vdW-DF2 met our marks for enthalpies and temperatures, but missed our mark for changes between like compounds. They're mostly halides, carbonyls, cyclopentadienyls and β-diketonates, with no amide or alkoxide. Some vibrations, single points and gases' shapes were redone after its first scores. On 69 measured crystals the enthalpy's mean error was 13% in rev-vdW-DF2, 13% in r²SCAN-D4, 19% in r²SCAN+rVV10 and 11% in PBE0-D4, with biases of +8%, +3%, +17% and +3%. Part of that is the measurements', as two of one compound differ by 13% on average, in the 39 that have several. In rev-vdW-DF2 the change between 92 like pairs was off by 14 kJ/mol (81% of its mean size), with the right sign in 40 of the 53 changes of 10 kJ/mol or more. On 29, the kelvins at which a measured pressure is reached were off by 8%, 12%, 8% and 12%, in that order of methods, and the pressures by a mean 1.0, 1.6, 1.0 and 1.7 powers of ten. For the 16 metal-organics, hypothetical packings included, log10 of the calculated pressure over the measured one averaged +1.2, +1.9, +0.1 and +2.4, and 9 M(acac)3's entropies of sublimation were 12 to 20% too high, which r²SCAN+rVV10's high enthalpies offset. Hypothetical packings were off by 24% in 25 enthalpies and 15% in 6 temperatures, in rev-vdW-DF2. The worst temperature, ZrBr4's, was off by -44%."], "members": [{"member": "C3H9Cl3N2Si (CN(C)N(C)[Si](Cl)(Cl)Cl) in P2_1/c, COD 7221525", "rev-vdW-DF2": 81.8, "r²SCAN-D4": 73.0, "r²SCAN+rVV10": 82.9, "PBE0-D4": 73.5}, {"member": "C7H12Cl3N3Si (Cl[Si-]1(Cl)(Cl)N2CCC[N+]3=C2N1CCC3) in P2_1/c, COD 4324169", "rev-vdW-DF2": 135.0, "r²SCAN-D4": 124.4, "r²SCAN+rVV10": 138.0, "PBE0-D4": 124.2}, {"member": "C10H24Cl2N6Si (CN(C)C(=N[Si](Cl)(Cl)N=C(N(C)C)N(C)C)N(C)C) in P2_1/c, hypothetical, packed as its analogue in COD 4063493", "rev-vdW-DF2": 140.9, "r²SCAN-D4": 126.1, "r²SCAN+rVV10": 141.9, "PBE0-D4": 123.0}], "agreement": {"margin": 2.0, "all methods": {"on_each_member's_sign": {"agree": 3, "disagree": 0}, "on_each_pair's_order": {"agree": 2, "disagree": 0, "too_close_to_tell": 1}}, "r²SCAN-D4 against rev-vdW-DF2": {"on_each_member's_sign": {"agree": 3, "disagree": 0}, "on_each_pair's_order": {"agree": 2, "disagree": 0, "too_close_to_tell": 1}, "mean_difference": -11.4, "mean_absolute_difference_as_percent_of_the_mean_size": 9.6, "mean_absolute_difference_in_changes_between_members_as_percent_of_their_mean_size": 10.2}, "r²SCAN+rVV10 against rev-vdW-DF2": {"on_each_member's_sign": {"agree": 3, "disagree": 0}, "on_each_pair's_order": {"agree": 3, "disagree": 0}, "mean_difference": 1.7, "mean_absolute_difference_as_percent_of_the_mean_size": 1.4, "mean_absolute_difference_in_changes_between_members_as_percent_of_their_mean_size": 3.4}, "PBE0-D4 against rev-vdW-DF2": {"on_each_member's_sign": {"agree": 3, "disagree": 0}, "on_each_pair's_order": {"agree": 2, "disagree": 0, "too_close_to_tell": 1}, "mean_difference": -12.3, "mean_absolute_difference_as_percent_of_the_mean_size": 10.3, "mean_absolute_difference_in_changes_between_members_as_percent_of_their_mean_size": 16.2}}}]}